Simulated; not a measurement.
{"formula": "Cd2V2O7", "space_group": "C2/m", "property": "band gap", "method": {"name": "HSE06, without phonons or spin–orbit coupling, but for the values that name the coupling", "program": "dft", "known_error": "In our tests on 25 oxides of early transition metals to which it gave 2 to 4 eV, HSE06 missed the measured gap, mostly an edge of absorption, by 0.4 eV on average, and was usually too wide."}, "notes": ["HSE06's band edges were sought on its k-mesh, at points where the ground state's bands lie at or near their edges, and where its own levels pointed to a narrower gap. So a place that symmetry doesn't fix is usually taken from those bands, and is only rough.", "Coordinates of k are in the reciprocal axes of the conventional cell."], "structure": {"cell": {"a": 7.049, "b": 9.028, "c": 4.991, "beta": 103.09}, "sites": [["Cd", "4g", 0, 0.3059, 0], ["V", "4i", 0.2267, 0, 0.4083], ["O", "2c", 0, 0, 0.5], ["O", "4i", 0.3949, 0, 0.7113], ["O", "8j", 0.2376, 0.1552, 0.2203]], "relaxed_in": "r²SCAN", "starting_structure": "a calculated one from the Materials Project"}, "values": {"band_gap_eV": 3.95, "gap_type": "indirect", "valence_top_at": "zone-boundary point k = (0, 0, 0.5)", "conduction_bottom_at": "near k = (0.5, 0.01, −0.21)", "least_direct_gap_eV": 4.21, "least_direct_gap_at": "near k = (0.54, 0.25, −0.21)", "band_gap_with_spin_orbit_eV": 3.95}, "ground_state": {"method": "r²SCAN", "program": "dft", "energy_above_hull_meV_per_atom": 0, "band_gap_eV": 2.85, "magnetic_order": "none"}, "notes_on_the_results": {"notes": ["Spin–orbit coupling doesn't change the gap in r²SCAN on this structure, and so is taken not to change HSE06's."]}, "run_times": {"this_property": ["HSE06 single point with band energies (11 atoms, 75 k-points, bands at 9 k-points): 18 s on 16 vCPUs (AMD EPYC).", "r²SCAN+SOC single point with band energies (11 atoms, 60 k-points, with a search for the band edges over many further k-points): 13 s on 16 vCPUs (AMD EPYC).", "Together these used 8.3 vCPU-minutes.", "Of these, the runs added for a study of the band edges with spin–orbit coupling (methods run: r²SCAN+SOC) used 3.5 vCPU-minutes.", "A calculation may also rest on runs that weren't added for it."]}}